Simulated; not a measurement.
{"formula": "Sr2CuAu", "space_group": "P2_1/m", "property": "electric field gradients and quadrupole couplings", "method": {"name": "r²SCAN", "program": "dft", "known_error": "These runs use's own PAW data, which differ from the ground state's."}, "notes": ["The gradients are for atoms at rest. Vzz is the tensor's principal value of largest size. A coupling is the size of eQVzz/h, for the isotope's tabulated quadrupole moment Q (Stone, IAEA, INDC(NDS)-0833, 2021). A site's number counts its element's sites in the structure's order.", "Spin–orbit coupling is left out, which can move the gradients at and beside Au. In our tests it moved some heavy elements' by next to nothing, and Bi's in Bi₂Se₃ by over half."], "caution": "Some of these results are doubtful; see the notes after them.", "structure": {"cell": {"a": 6.161, "b": 4.526, "c": 8.79, "beta": 109.68}, "sites": [["Sr", "2e", 0.2097, 0.25, 0.4295], ["Sr", "2e", 0.7117, 0.25, 0.9299], ["Cu", "2e", 0.6601, 0.25, 0.28], ["Au", "2e", 0.155, 0.25, 0.7812]], "relaxed_in": "r²SCAN", "starting_structure": "a calculated one from the Alexandria database"}, "values": {"sites": {"Sr1": {"Vzz_1e21_V_per_m2": -2.13, "asymmetry": 0.83, "isotope": "87Sr", "quadrupole_coupling_size_MHz": 15.7, "highest_NQR_line_MHz": 2.46}, "Sr2": {"Vzz_1e21_V_per_m2": -2.01, "asymmetry": 0.25, "isotope": "87Sr", "quadrupole_coupling_size_MHz": 14.8, "highest_NQR_line_MHz": 2.45}, "Cu": {"Vzz_1e21_V_per_m2": 3.36, "asymmetry": 0.9, "isotope": "63Cu", "quadrupole_coupling_size_MHz": 17.9, "highest_NQR_line_MHz": 10.1}, "Au": {"Vzz_1e21_V_per_m2": 15.1, "asymmetry": 0.74, "Vzz_axis": "at 90° to its shortest bond (to Cu)", "isotope": "197Au", "quadrupole_coupling_size_MHz": 199, "highest_NQR_line_MHz": 108}}}, "ground_state": {"method": "r²SCAN", "program": "dft", "energy_above_hull_meV_per_atom": 20, "magnetic_order": "none"}, "notes_on_the_results": {"notes": ["At Au, a coarser mesh of k-points changes the gradient by 6%.", "By Löwdin's projections in the DFT code, Au's d orbitals hold 9.69 electrons, and dxy + dx²−y² − (dxz + dyz)/2 − dz² is 0.00, with z along the axis of Vzz. These counts move charge from anions to cations, so they compare only between sites with like neighbours, and to about 0.03 electron. A positive imbalance makes Vzz more positive, but uneven p orbitals, which aren't counted, often outweigh it.", "The gradient at Au is less sure than the known error says. Those of linear gold(I) were 11 to 38% too small, and those of square-planar gold(III) up to 1.9 mm/s off, most of all where the measured one is near zero.", "At Sr1, Sr2 and Cu, a coarser mesh of k-points may change the gradient by up to a quarter, or by 0.04 × 10²¹ V/m² where it is small.", "Where the asymmetry is near 1, Vzz's sign and axis say little."]}, "run_times": {"this_property": ["r²SCAN single point with electric field gradients (8 atoms, 1,728 k-points): 62 s on 16 vCPUs (Intel Xeon).", "r²SCAN single point with electric field gradients on a coarser k-mesh as a check (8 atoms, 864 k-points): 1.8 min on 4 vCPUs (Intel Xeon).", "r²SCAN single point (8 atoms, 378 k-points): 15 s on 16 vCPUs (AMD EPYC).", "Together these used 28 vCPU-minutes."]}}